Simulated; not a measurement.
{"what": "The least recoil energy that knocks Ga off a surface, as in sputtering and in the ion step of plasma atomic layer etching", "surface": "bare GaAs(110)", "kick": "It's given to the Ga atom, 50° from the outward normal, towards one azimuth that was drawn at random from those with no atom straight ahead.", "series": "Other records change the material, its ending, the modifier, its coverage, the kicked atoms or the angle.", "method": "Born–Oppenheimer molecular dynamics in plane-wave PAW DFT, with r²SCAN in VASP, a cutoff of 400 eV and no dipole correction. It has a shifted 2×2 mesh, Gaussian smearing of 0.08 eV, whose free energy it follows, and the PAW files As and Ga_d.", "search": "The kicked atoms are given one common velocity, and the rest start still, at 0 K. Velocity Verlet moves them on VASP's forces, with no thermostat and a time step that keeps each move under about 0.1 Å. As bonds stretch, the electrons are solved again from spin-polarised starts, and a lower state is taken. A trial near the threshold then goes back to about where that state became the lower. The energy that it still gains is added to the outward motion of the kicked atoms and their ligands. A trial ends once the leading atom has turned back, or has come clear, with whatever it carries, by 2.5 Å more than the covalent radii's sum and at least 4 Å, or by 0.8 Å less once it's over the whole slab and pulled by under 0.2 eV/Å. One that does neither in 1.6 ps or 700 steps, or that nears the slab's next image, counts as not leaving. One that is clear counts as leaving if it has energy to spare. That is its kinetic energy along the normal, less the binding that remains and the numerical drift of the total energy, of which a hot molecule, or one with atoms that weren't kicked, is charged only its rise's share. The binding comes from the slab and the fragment calculated apart, each neutral and as it stands. Kicks are tried until one that takes it off and one that doesn't lie within 6%. That assumes that a stronger kick never does less, which can fail where the atom runs into others or can take them with it. Where that seemed likely, a weaker kick was tried too.", "limits": "This is one site and one direction, and counts only the first flight. What leaves is taken to be neutral, and the electrons stay in their lowest state that was found. Their total spin is free to change, which a real flight may be too quick for, and would then cost more. There are no vibrations, which would spread the threshold, and no spin–orbit coupling, which would lower it for a heavy open-shell atom. It isn't the ion energy at which sputtering begins, since an ion passes on only part of its energy, and that has to be turned outwards.", "check_against_measurements": "Three thresholds in r²SCAN were checked against electron-beam damage. A threshold's largest part is the energy to free an atom, which was checked by 24 elements' cohesive energies, without zero-point or spin–orbit terms. In r²SCAN those are a mean of 0.36 eV (6%) off, and the differences between elements 0.51 eV (25%), of which 94% have the right sign. The three thresholds meet the marks that were set beforehand, and those differences miss theirs, of 20%. Neither check has a surface of this sort, so it's unchecked.", "slab": "Ga₃₀As₃₀, over 135 Å². The slab was cut from the bulk crystal, with 5 atomic layers and a bare, relaxed back. The lowest 2 are held. Its lattice is r²SCAN+rVV10's, from our DFT code. Its free atoms were relaxed in r²SCAN in VASP, to a largest force of 0.02 eV/Å.", "threshold_in_r²SCAN": {"eV": 11.6, "between_eV": [11.1, 11.71], "found": "where the spare energy vanishes, by interpolation", "the_Ga_leaves_just_above_it_as": "Ga", "ratio_to_the_frozen_removal_energy": 2.02, "note": "After a kick of 11.1 eV, Ga comes clear, but too slowly along the normal to get away. It then still has 4.4 eV of sideways motion, and wasn't followed further, so it might bounce off, and a kick under this threshold remove it in the end."}, "the_kicked_atoms": {"about": "In r²SCAN, before the kick. Bonds are judged by distance, up to 1.25 times the covalent radii's sum, but none is counted between a compound's cations, and only one for an H on a non-metal. Bader's charges scatter by about 0.1 e between like atoms.", "kicked_mass_Da": 69.7, "depth_of_the_Ga_under_the_highest_atom_Å": 0.66, "bonds_to_the_rest_Å": {"Ga–As": [2.42, 2.42, 2.42]}, "in_the_way": "Going straight, a kicked Ga would pass 1.90 Å from As 54. They're 2.42 Å apart at rest, and their covalent radii sum to 2.41. So it probably has to squeeze past, and the threshold may not be a measure of its bonds alone.", "Bader_charges_e": {"the_kicked_Ga": 0.64, "mean_of_the_atoms_that_hold_it": {"As": -0.64}}, "the_slab's_gap_on_these_k_points_eV": 1.73}, "frozen_removal_energy": {"about": "The energy to take the kicked atoms far away with every atom frozen, theirs and the slab's, as single points on the r²SCAN structure. The slab and the free atoms are each neutral, and each the lowest that a few starting spins led to. The other methods start from r²SCAN's electronic states, and only rVV10 has long-range dispersion. Nothing relaxes, so it's more than a desorption energy.", "eV": {"r²SCAN": 5.77, "r²SCAN+rVV10": 5.96, "PBEsol": 5.97, "RPBE": 4.84, "HSE06": 5.75}, "the_methods": "agree that it costs energy", "spread_eV": 1.12, "spread_%_of_r²SCAN's": 19.5, "moments_in_r²SCAN_μB": {"free Ga": 1, "the slab that is left": 1.0}}, "trials_in_r²SCAN": [{"kick_eV": 10.52, "outcome": "Ga comes clear, but would fall back", "after_fs": 271, "steps_calculated": 123, "highest_rise_Å": 4.67, "kinetic_energy_along_the_normal_eV": 0.08, "binding_that_remains_eV": 0.37, "spare_eV": -0.29, "gained_by_changes_of_spin_state_eV": 0.01, "drift_of_the_total_energy_%_of_the_kick": 0.0}, {"kick_eV": 11.1, "outcome": "Ga comes clear, but would fall back", "after_fs": 229, "steps_calculated": 111, "highest_rise_Å": 4.7, "kinetic_energy_along_the_normal_eV": 0.27, "binding_that_remains_eV": 0.44, "spare_eV": -0.18, "gained_by_changes_of_spin_state_eV": 0.01, "drift_of_the_total_energy_%_of_the_kick": 0.1}, {"kick_eV": 11.71, "outcome": "Ga leaves", "after_fs": 221, "steps_calculated": 112, "highest_rise_Å": 4.91, "kinetic_energy_along_the_normal_eV": 0.45, "binding_that_remains_eV": 0.42, "spare_eV": 0.02, "gained_by_changes_of_spin_state_eV": 0.01, "drift_of_the_total_energy_%_of_the_kick": 0.0}, {"kick_eV": 12.35, "outcome": "Ga leaves", "after_fs": 201, "steps_calculated": 107, "highest_rise_Å": 4.9, "kinetic_energy_along_the_normal_eV": 0.7, "binding_that_remains_eV": 0.52, "spare_eV": 0.17, "gained_by_changes_of_spin_state_eV": 0.01, "drift_of_the_total_energy_%_of_the_kick": 0.0}, {"kick_eV": 13.03, "outcome": "Ga leaves", "after_fs": 191, "steps_calculated": 106, "highest_rise_Å": 4.99, "kinetic_energy_along_the_normal_eV": 0.97, "binding_that_remains_eV": 0.55, "spare_eV": 0.42, "gained_by_changes_of_spin_state_eV": 0.01, "drift_of_the_total_energy_%_of_the_kick": 0.0}], "the_slowest_flight_that_left": {"about": "In r²SCAN, after the kick of 11.71 eV. The rise, the kinetic energy and the pull are along the normal, for the centre of mass of the kicked atoms with any ligands that hung on them, less any that have broken away. Their moment is that within the PAW spheres, which hold only part of it.", "columns": ["fs", "rise_Å", "kinetic_energy_eV", "the_cell's_potential_energy_eV", "pull_back_eV_per_Å", "moment_μB"], "rows": [[14.34, 0.51, 4.16, 1.92, 2.27, 0.0], [30.86, 1.04, 3.44, 2.7, 0.93, 0.23], [48.17, 1.56, 3.01, 3.1, 0.65, 0.06], [64.05, 2.0, 2.73, 3.54, 0.6, 0.02], [84.4, 2.54, 2.37, 3.91, 0.72, 0.0], [103.0, 3.0, 2.02, 4.21, 0.84, 0.0], [126.14, 3.52, 1.53, 4.73, 1.05, 0.0], [154.37, 4.04, 0.97, 5.41, 1.05, 0.0], [188.43, 4.52, 0.57, 5.72, 0.48, 0.12]], "hardest_pull_eV_per_Å": 2.27, "at_a_rise_of_Å": 0.51, "as_Ga_comes_clear": {"angle_from_the_normal_deg": 73, "kinetic_energy_of_its_sideways_motion_eV": 4.81, "kinetic_energy_of_the_slab_eV": 0.94, "largest_move_of_an_atom_of_the_slab_Å": 1.18}}, "least_energy_of_a_particle_that_could_give_the_kick": {"about": "By the kinematics of one elastic head-on collision, from the r²SCAN threshold. They hold only for one direct hit from behind the atom, as by an electron that has crossed a thin foil, and aren't thresholds for a plasma's ions.", "an_ion_eV": {"He": 56.7, "Ne": 16.7, "Ar": 12.6, "Kr": 11.7, "Xe": 12.8}, "an_electron_keV": 289.0}, "tests_of_the_method": {"The frozen removal energy in r²SCAN on a Γ-centred 3×3 mesh": {"eV": 5.75, "difference_eV": -0.01, "difference_%": -0.2}}, "structure": {"about": "In Å, with atoms counted from 0.", "cell": [[11.98, 0.0, 0.0], [0.0, 11.295, 0.0], [0.0, 0.0, 22.5]], "symbols": ["Ga", "Ga", "Ga", "Ga", "Ga", "Ga", "As", "As", "As", "As", "As", "As", "Ga", "Ga", "Ga", "Ga", "Ga", "Ga", "As", "As", "As", "As", "As", "As", "Ga", "Ga", "Ga", "Ga", "Ga", "Ga", "As", "As", "As", "As", "As", "As", "Ga", "Ga", "Ga", "Ga", "Ga", "Ga", "As", "As", "As", "As", "As", "As", "Ga", "Ga", "Ga", "Ga", "Ga", "Ga", "As", "As", "As", "As", "As", "As"], "positions": [[7.987, 0.396, 2.671], [7.987, 6.044, 2.671], [0.0, 0.397, 2.671], [0.0, 6.044, 2.671], [3.993, 0.396, 2.671], [3.993, 6.044, 2.671], [9.984, 1.584, 2.0], [9.984, 7.231, 2.0], [1.997, 1.584, 2.0], [1.997, 7.231, 2.0], [5.99, 1.583, 2.001], [5.99, 7.231, 2.0], [9.984, 2.787, 4.159], [9.984, 8.434, 4.158], [1.996, 2.787, 4.159], [1.997, 8.434, 4.158], [5.99, 2.787, 4.159], [5.99, 8.434, 4.159], [0.0, 4.211, 4.239], [0.0, 9.858, 4.238], [3.993, 4.21, 4.238], [3.994, 9.858, 4.238], [7.987, 4.21, 4.238], [7.987, 9.858, 4.238], [0.0, 5.648, 6.238], [0.0, 11.295, 6.238], [3.993, 5.647, 6.238], [3.993, 11.295, 6.238], [7.987, 5.648, 6.238], [7.987, 11.295, 6.238], [1.997, 7.088, 6.247], [1.997, 1.441, 6.246], [5.99, 7.089, 6.247], [5.99, 1.441, 6.247], [9.984, 7.088, 6.247], [9.984, 1.441, 6.247], [1.997, 8.445, 8.333], [1.997, 2.798, 8.334], [5.99, 8.445, 8.333], [5.99, 2.798, 8.334], [9.984, 8.446, 8.334], [9.984, 2.798, 8.334], [3.993, 9.867, 8.253], [3.993, 4.22, 8.253], [7.987, 9.867, 8.253], [7.987, 4.219, 8.253], [0.0, 9.867, 8.253], [0.0, 4.22, 8.254], [3.994, 0.4, 9.839], [3.994, 6.048, 9.839], [7.987, 0.4, 9.839], [7.987, 6.047, 9.839], [0.0, 0.4, 9.839], [0.0, 6.048, 9.839], [5.99, 1.592, 10.503], [5.99, 7.24, 10.503], [9.983, 1.593, 10.503], [9.984, 7.24, 10.504], [1.997, 1.592, 10.503], [1.997, 7.24, 10.502]], "held_atoms": [0, 1, 2, 3, 4, 5, 6, 7, 8, 9, 10, 11, 12, 13, 14, 15, 16, 17, 18, 19, 20, 21, 22, 23], "kicked_atoms": [48], "direction_of_the_kick": [0.709, -0.29, 0.643], "moves_of_over_0.2_Å_by_the_end_of_the_trial_at_11.71_eV": {"Ga 28": [0.04, 0.18, -0.09], "Ga 36": [0.16, 0.13, 0.1], "Ga 38": [-0.12, 0.22, 0.16], "As 42": [-0.11, 0.46, 0.48], "As 45": [0.12, 0.13, -0.12], "Ga 48": [5.14, -6.17, 4.91], "Ga 50": [0.36, 0.16, 0.03], "Ga 52": [0.24, -0.01, -0.12], "As 54": [0.88, 0.78, 0.12], "As 56": [0.34, 0.08, -0.04], "As 58": [0.48, -0.51, -0.36]}}, "run_times": ["r²SCAN relaxation in VASP (60 atoms): 1,021 s on 32 vCPUs (AMD EPYC).", "single point in VASP (r²SCAN), 9 runs (59 to 60 atoms): 191 to 2,304 s each on 32 vCPUs (AMD EPYC, Intel Xeon).", "single points of a free atom or molecule in VASP, in several spin states (r²SCAN) (1 atoms): 47 s on 16 vCPUs (AMD EPYC).", "a leg of a r²SCAN trajectory in VASP, 31 runs (60 atoms): 1,836 to 6,919 s each on 32 vCPUs (AMD EPYC, Intel Xeon).", "single points in VASP (r²SCAN, r²SCAN+rVV10, PBEsol, RPBE), 2 runs (59 to 60 atoms): 390 to 657 s each on 32 vCPUs (AMD EPYC, Intel Xeon).", "single points of a free atom or molecule in VASP, in several spin states (r²SCAN, r²SCAN+rVV10, PBEsol, RPBE) (1 atoms): 77 s on 16 vCPUs (AMD EPYC).", "r²SCAN single point in VASP, with Bader's charges by critic2 (60 atoms): 197 s on 32 vCPUs (AMD EPYC).", "single points in VASP (r²SCAN, HSE06), 2 runs (59 to 60 atoms): 2,376 to 7,338 s each on 32 vCPUs (AMD EPYC, Intel Xeon).", "single points of a free atom or molecule in VASP, in several spin states (r²SCAN, HSE06) (1 atoms): 73 s on 16 vCPUs (AMD EPYC)."]}